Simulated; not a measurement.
{"material": "amorphous SiO₂/largely crystalline HfO₂ with an oxide layer of 75% Zr and 25% Nb", "family": "dipole layers between amorphous silica and largely crystalline hafnia", "design": {"dopant": "Nb", "codopant": "Zr", "share": 75}, "added_cations_1e14_per_cm2": {"Nb": 1.81, "Zr": 5.44}, "method": "Learned potentials made this structure. NEP89 quenched the two films, and PET-MAD relaxed them, and then, with every mass set to 25 u, melted the middle of the stack at 5000 K, held it at 3200 K for 4.5 ps, cooled it to 1400 K in 9 ps and then to 100 K, and relaxed it. r²SCAN at 500 eV (PAW, Γ point, dipole correction) then relaxed it for up to 12 steps, towards 0.12 eV/Å. Atoms tagged 0 stayed where the potentials put them, and those tagged 2 moved as one body. The undoped stacks' and crystalline oxides' values were calculated beforehand in the DFT code, with the same PAW files. A threshold shift is the vacuum step of a blank, which is the same stack with a layer of HfO₂, less this stack's.", "check_against_measurements": "This method missed its check: for six elements, differences between mean shifts were 0.32 V off, where 0.25 was allowed and predicting no change gives 0.44. That supports a large change's direction, and not its size. The other quantities are unchecked. No measured shift was compared for Nb. No measured shift was compared for Zr.", "limits": "There is no silicon channel, gate metal or fixed charge, and the layer was put at the interface by hand. The potentials have no explicit long-range electrostatics. PET-MAD's energies favour large dipoles more than r²SCAN's do, so it probably exaggerates differences between layers. The slab's free faces can set its gap. The melt's height is fixed by an assumed volume for each oxide, which the added thickness mostly repeats.", "note": "This is one small glass. Its step scatters from glass to glass by 0.6 to 1.2 V, depending on the layer, so only the mean of many is a prediction. A state's shares are as the DFT code divides it among the atoms, and another division would give other shares.", "zero_of_the_shifts": "The blank only adds HfO₂ to HfO₂, which should shift nothing, yet its vacuum step lies 0.26 ± 0.05 V from that of the stack with no layer, for an unknown cause. So the zero of these shifts is unsure by about that much, and those from the blank were mostly more negative than the measured ones. This layer's mean shift is negative from the blank and positive from the stack with no layer, so the calculation doesn't show which way it moves a threshold.", "threshold_shift_of_all_cells_V": {"mean": -0.087, "standard_error": 0.065, "cells": 128, "mean_from_the_stack_with_no_layer": 0.178}, "r2SCAN": {"vacuum_step_hafnia_less_silica_eV": -1.653, "slab_gap_eV": 3.302, "highest_filled_state_shares": {"O": 0.95, "Si": 0.0, "Hf": 0.05, "Zr": 0.0, "Nb": 0.0}, "lowest_empty_state_shares": {"O": 0.33, "Si": 0.0, "Hf": 0.06, "Zr": 0.02, "Nb": 0.59}, "threshold_shift_V": -0.202, "largest_force_left_eV_per_angstrom": 0.088, "dopants": {"Nb": {"effective_coordination_number": 5.22, "oxygen_bond_angstrom": 1.959, "share_of_its_oxygens_on_Si": 0.45, "share_of_its_oxygens_on_Hf": 0.55}, "Zr": {"effective_coordination_number": 5.45, "oxygen_bond_angstrom": 2.093, "share_of_its_oxygens_on_Si": 0.21, "share_of_its_oxygens_on_Hf": 0.67}}, "Si_O_Si_bridges": 41, "oxygens_on_one_Si": 14, "O_O_bonds": 0}, "structure_from_the_learned_potentials": {"cell_angstrom": [10.5, 10.5, 29.0], "elements": "O O O O O O O O O O Si O O Si O Si O Si Si Si O O Si O Si Si O O O O O O O O O Si Si Si Si O O O O Si Si Si Si O O O O O O Si O Si Si Si O Si Si O O O Si O O O O O O O Hf O O Hf O O O Hf Hf O Hf O Hf Hf Hf Hf O Hf O O Hf O O O Hf Hf Hf O O O O O O O O O O O O Hf Hf O Hf Hf O O O Hf O O Hf O O O O O Hf O O O O O O Hf O O Hf O O O O Hf Zr O O O O O Zr Zr O O O O Nb O Zr Zr O Zr O O Nb O O O O", "tags": "0000001010011001100101110011100000010111111100110101001010111010101111111112112222111122112121221122222111122212112212111111212121221221221122221111111111111111111111111", "positions_angstrom": [[5.554, 1.892, 6.075], [6.562, 4.452, 5.567], [10.26, 9.547, 7.513], [0.335, 1.472, 8.632], [4.855, 10.169, 7.44], [3.696, 0.195, 5.099], [9.25, 2.296, 11.107], [0.95, 10.071, 5.186], [3.891, 9.622, 14.59], [6.982, 8.707, 7.541], [5.445, 3.518, 6.37], [4.446, 1.674, 20.156], [4.584, 0.639, 11.168], [2.313, 3.588, 6.003], [0.058, 5.784, 7.778], [3.446, 7.732, 9.463], [5.429, 7.379, 14.305], [0.138, 5.9, 6.164], [1.889, 1.726, 8.235], [9.052, 7.789, 14.586], [4.656, 7.613, 8.345], [2.124, 6.966, 8.931], [5.326, 8.996, 14.098], [7.862, 3.934, 9.802], [2.177, 0.62, 5.559], [10.296, 10.442, 8.841], [10.245, 1.807, 17.924], [2.05, 0.091, 11.769], [7.224, 0.554, 11.517], [8.821, 9.131, 5.482], [3.919, 3.954, 5.912], [5.776, 3.847, 7.96], [0.394, 7.495, 5.814], [2.238, 0.575, 7.168], [6.264, 9.827, 5.299], [5.888, 10.178, 11.249], [7.304, 8.705, 5.927], [3.144, 0.247, 10.562], [0.803, 6.036, 9.204], [1.401, 5.678, 12.336], [8.835, 0.18, 9.514], [5.907, 5.512, 9.818], [3.246, 9.316, 9.764], [5.28, 5.79, 13.963], [7.601, 5.665, 6.01], [6.919, 4.729, 8.764], [8.749, 0.761, 11.035], [5.652, 9.22, 12.527], [7.612, 5.646, 7.632], [3.588, 4.499, 11.035], [9.173, 5.46, 5.563], [10.353, 6.803, 14.602], [2.057, 3.175, 7.551], [10.387, 9.056, 5.97], [0.645, 9.593, 9.911], [5.102, 0.3, 5.956], [4.778, 5.614, 10.968], [5.566, 8.991, 8.306], [1.23, 4.639, 9.955], [0.682, 9.724, 11.538], [8.431, 3.677, 11.329], [7.103, 7.134, 5.473], [3.998, 7.032, 10.809], [1.957, 2.213, 5.137], [1.998, 4.451, 11.403], [1.336, 4.87, 5.653], [5.989, 9.395, 9.828], [9.284, 4.979, 11.758], [1.69, 3.132, 12.312], [10.31, 6.819, 10.24], [2.78, 1.466, 9.551], [6.408, 9.756, 15.054], [6.926, 5.717, 16.539], [8.803, 9.474, 20.005], [8.422, 6.866, 20.25], [1.358, 7.209, 22.368], [3.218, 3.963, 17.965], [8.695, 1.919, 20.072], [8.358, 5.844, 23.844], [10.108, 4.544, 23.473], [4.86, 1.96, 22.371], [4.86, 5.841, 23.84], [10.183, 5.74, 19.724], [2.829, 1.338, 18.186], [1.382, 2.973, 18.553], [10.495, 5.35, 16.013], [6.606, 9.793, 23.47], [6.611, 4.548, 23.471], [8.793, 10.068, 17.418], [8.299, 8.351, 18.551], [6.607, 8.32, 22.078], [1.301, 6.978, 20.145], [1.357, 1.958, 22.373], [10.036, 7.247, 18.155], [1.357, 8.649, 23.894], [8.356, 0.591, 23.848], [3.233, 5.325, 19.912], [10.005, 0.482, 19.751], [10.106, 9.795, 23.471], [3.109, 3.07, 22.087], [10.108, 3.07, 22.085], [8.355, 8.65, 23.89], [4.862, 3.4, 23.898], [4.822, 1.168, 16.682], [1.102, 9.64, 16.746], [4.946, 6.819, 20.186], [9.771, 1.752, 14.403], [4.855, 0.591, 23.843], [10.108, 8.32, 22.081], [3.108, 8.321, 22.081], [6.681, 1.628, 18.443], [8.358, 7.208, 22.366], [4.89, 2.559, 18.434], [1.469, 4.328, 20.059], [4.857, 7.209, 22.367], [3.109, 4.544, 23.473], [1.291, 1.712, 20.225], [1.359, 5.84, 23.842], [6.859, 6.759, 18.359], [6.678, 5.378, 19.849], [0.716, 8.304, 12.254], [1.602, 4.087, 15.712], [3.17, 5.443, 16.441], [4.936, 4.227, 19.936], [8.359, 3.401, 23.898], [8.575, 4.435, 16.449], [10.105, 5.792, 21.886], [8.118, 7.225, 15.846], [8.358, 1.958, 22.373], [4.126, 9.389, 19.686], [1.357, 3.398, 23.901], [3.1, 0.542, 21.887], [8.447, 4.432, 19.535], [3.108, 5.793, 21.887], [10.104, 0.542, 21.888], [4.889, 7.857, 18.378], [4.858, 8.649, 23.894], [6.605, 0.543, 21.887], [8.266, 2.847, 18.224], [3.104, 6.615, 18.4], [1.355, 0.59, 23.845], [6.61, 5.792, 21.884], [6.611, 3.071, 22.084], [3.106, 9.796, 23.472], [1.534, 8.048, 18.113], [3.423, 8.868, 17.326], [6.489, 4.926, 14.738], [1.637, 1.232, 15.308], [9.423, 9.341, 14.835], [5.512, 5.56, 12.4], [8.264, 3.226, 14.568], [10.109, 0.288, 15.958], [4.977, 6.368, 16.792], [0.161, 4.571, 17.999], [3.89, 5.24, 14.587], [8.647, 7.468, 13.027], [10.23, 6.623, 12.151], [6.396, 9.175, 18.007], [3.072, 0.014, 16.164], [6.706, 0.269, 16.738], [9.822, 10.482, 11.979], [1.004, 2.814, 14.152], [7.583, 3.32, 12.695], [1.585, 6.621, 16.492], [3.0, 0.272, 19.865], [6.426, 4.105, 17.904], [7.912, 1.874, 16.161], [9.985, 4.23, 14.329], [1.352, 9.74, 19.452]]}, "structure_after_r2SCAN": {"cell_angstrom": [10.5, 10.5, 29.0], "elements": "O O O O O O O O O O Si O O Si O Si O Si Si Si O O Si O Si Si O O O O O O O O O Si Si Si Si O O O O Si Si Si Si O O O O O O Si O Si Si Si O Si Si O O O Si O O O O O O O Hf O O Hf O O O Hf Hf O Hf O Hf Hf Hf Hf O Hf O O Hf O O O Hf Hf Hf O O O O O O O O O O O O Hf Hf O Hf Hf O O O Hf O O Hf O O O O O Hf O O O O O O Hf O O Hf O O O O Hf Zr O O O O O Zr Zr O O O O Nb O Zr Zr O Zr O O Nb O O O O", "tags": "0000001010011001100101110011100000010111111100110101001010111010101111111112112222111122112121221122222111122212112212111111212121221221221122221111111111111111111111111", "positions_angstrom": [[5.554, 1.892, 6.075], [6.562, 4.452, 5.567], [10.26, 9.547, 7.513], [0.335, 1.472, 8.632], [4.855, 10.169, 7.44], [3.696, 0.195, 5.099], [9.355, 2.284, 10.988], [0.95, 10.071, 5.186], [4.202, 9.561, 14.405], [6.982, 8.707, 7.541], [5.445, 3.518, 6.37], [4.824, 1.499, 19.921], [4.57, 0.597, 11.244], [2.313, 3.588, 6.003], [0.058, 5.784, 7.778], [3.459, 7.751, 9.468], [5.693, 7.307, 14.191], [0.138, 5.9, 6.164], [1.889, 1.726, 8.235], [9.256, 7.754, 14.548], [4.656, 7.613, 8.345], [2.149, 6.996, 8.906], [5.627, 8.911, 13.956], [7.83, 3.913, 9.812], [2.177, 0.62, 5.559], [10.296, 10.442, 8.841], [10.639, 1.707, 17.665], [2.011, 0.132, 11.782], [7.213, 0.688, 11.425], [8.821, 9.131, 5.482], [3.919, 3.954, 5.912], [5.776, 3.847, 7.96], [0.394, 7.495, 5.814], [2.238, 0.575, 7.168], [6.264, 9.827, 5.299], [5.934, 10.22, 11.198], [7.304, 8.705, 5.927], [3.134, 0.256, 10.585], [0.847, 6.049, 9.167], [1.519, 5.648, 12.267], [8.822, 0.16, 9.476], [5.948, 5.618, 9.72], [3.242, 9.323, 9.801], [5.594, 5.728, 13.819], [7.601, 5.665, 6.01], [6.919, 4.729, 8.764], [8.758, 0.778, 10.975], [5.913, 9.15, 12.393], [7.612, 5.646, 7.632], [3.712, 4.534, 10.958], [9.173, 5.46, 5.563], [10.528, 6.721, 14.481], [2.057, 3.175, 7.551], [10.387, 9.056, 5.97], [0.651, 9.601, 9.907], [5.102, 0.3, 5.956], [4.869, 5.67, 10.9], [5.566, 8.991, 8.306], [1.324, 4.65, 9.873], [0.665, 9.728, 11.527], [8.524, 3.648, 11.27], [7.103, 7.134, 5.473], [4.036, 7.062, 10.816], [1.957, 2.213, 5.137], [2.123, 4.466, 11.292], [1.336, 4.87, 5.653], [6.006, 9.451, 9.788], [9.361, 4.953, 11.716], [1.89, 3.088, 12.119], [10.371, 6.814, 10.226], [2.793, 1.46, 9.55], [6.736, 9.63, 14.905], [7.27, 5.584, 16.38], [9.164, 9.272, 19.875], [8.818, 6.698, 20.021], [1.75, 7.028, 22.133], [3.599, 3.82, 17.763], [9.098, 1.744, 19.834], [8.749, 5.662, 23.608], [10.5, 4.363, 23.237], [5.252, 1.779, 22.136], [5.252, 5.659, 23.605], [10.566, 5.589, 19.502], [3.207, 1.191, 17.964], [1.77, 2.821, 18.33], [10.857, 5.239, 15.832], [6.998, 9.611, 23.235], [7.002, 4.366, 23.236], [9.255, 10.012, 17.422], [8.673, 8.184, 18.376], [6.998, 8.139, 21.843], [1.689, 6.81, 19.921], [1.749, 1.777, 22.137], [10.419, 7.094, 17.931], [1.748, 8.468, 23.658], [8.748, 0.41, 23.612], [3.605, 5.168, 19.679], [10.347, 0.261, 19.478], [10.498, 9.613, 23.236], [3.501, 2.888, 21.851], [10.5, 2.889, 21.849], [8.747, 8.468, 23.655], [5.253, 3.219, 23.662], [5.226, 1.033, 16.506], [1.479, 9.525, 16.548], [5.307, 6.652, 19.956], [10.152, 1.652, 14.243], [5.246, 0.41, 23.607], [10.5, 8.139, 21.846], [3.5, 8.14, 21.845], [7.06, 1.489, 18.268], [8.749, 7.027, 22.13], [5.276, 2.409, 18.218], [1.852, 4.158, 19.844], [5.249, 7.027, 22.131], [3.501, 4.363, 23.238], [1.664, 1.537, 19.986], [1.75, 5.658, 23.606], [7.21, 6.617, 18.192], [7.039, 5.202, 19.635], [0.764, 8.306, 12.237], [1.97, 3.969, 15.546], [3.51, 5.319, 16.25], [5.308, 4.062, 19.735], [8.751, 3.22, 23.662], [8.934, 4.326, 16.25], [10.497, 5.61, 21.65], [8.385, 7.22, 15.852], [8.75, 1.776, 22.137], [4.469, 9.222, 19.461], [1.749, 3.217, 23.665], [3.492, 0.361, 21.651], [8.823, 4.277, 19.323], [3.5, 5.612, 21.651], [10.495, 0.361, 21.652], [5.262, 7.713, 18.161], [5.249, 8.467, 23.659], [6.997, 0.361, 21.651], [8.655, 2.693, 18.035], [3.452, 6.473, 18.175], [1.747, 0.408, 23.61], [7.001, 5.611, 21.648], [7.002, 2.89, 21.848], [3.498, 9.614, 23.236], [1.908, 7.912, 17.877], [3.803, 8.713, 17.089], [6.835, 4.912, 14.558], [1.996, 1.149, 15.18], [9.681, 9.29, 14.802], [5.741, 5.553, 12.245], [8.642, 3.097, 14.431], [10.498, 0.24, 15.839], [5.333, 6.211, 16.621], [0.543, 4.442, 17.79], [4.225, 5.104, 14.415], [8.759, 7.433, 13.024], [10.33, 6.589, 12.121], [6.787, 9.033, 17.822], [3.42, -0.096, 15.995], [7.087, 0.129, 16.581], [9.767, 10.441, 11.941], [1.375, 2.706, 13.979], [7.762, 3.214, 12.664], [1.947, 6.521, 16.228], [3.362, 0.122, 19.648], [6.8, 3.952, 17.702], [8.326, 1.717, 16.004], [10.358, 4.114, 14.16], [1.717, 9.583, 19.22]]}, "run_times": ["melt and quench of 2 cells with the learned potential PET-MAD, 64 runs (169 atoms): 2,537 to 5,374 s each on 4 vCPUs (AMD EPYC, Intel Xeon).", "r²SCAN relaxation, 128 runs (169 atoms): 93 to 1,081 s each on 16 vCPUs (AMD EPYC, Intel Xeon).", "HSE06 single point, 4 runs (169 atoms): 486 to 819 s each on 16 vCPUs (AMD EPYC, Intel Xeon)."]}